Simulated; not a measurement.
{"formula": "C12H14CoN4O5Se2", "space_group": "P-1", "property": "orbital make-up of the electronic states", "method": {"name": "r²SCAN+rVV10, with Löwdin's projections of the states", "program": "our DFT code", "known_error": "In our tests on 61 crystals, our DFT code and VASP agreed within 0.05 eV on a centre and 1 point on a share nine times in ten, but another choice of orbitals often changes a share by 10 to 60% of itself, and typically moves a centre by 0.1 eV, or by 0.3 for an early metal's d and 0.7 for a metal's p."}, "notes": ["Our DFT code projects the states on free atoms' orbitals, made orthogonal by Löwdin's method, and our own script averages over energy, so counts and shares are approximate.", "A shell's centre is the mean energy of the middle 80% of its filled states, over all its element's atoms, and its marks are the means around their 10% and 90% points. Its count includes its share of the bonds, so a formally empty shell has one too.", "What a shell has below the lowest energy that is counted, as in the 2s bands of N, O and F, is left out, so its count can be short.", "Energies are from the valence-band top, and states are counted down to −12 eV. A shell may have gaps between its marks, so its centre is a mean and needn't be a level. Weight in a distant band can pull a mark far out, and the centre too.", "The shares of the highest filled and the lowest empty state are means over any states that are degenerate with them. Those within 0.3 eV can differ, since a flatter band nearby can outweigh that state.", "The rest of the states lies in shells that aren't named, such as most elements' outer s, or in no orbital, as between the atoms. Most metals' empty p shells aren't projected on, so their neighbours' counts and shares take in part of that weight.", "These states are calculated without spin–orbit coupling, which would split Se 4p.", "The remaining notes are on the crystal's structure and ground state.", "Without a U, the gap in r²SCAN+rVV10 of a compound with moments on an open d shell can be several times too narrow.", "r²SCAN+rVV10 can choose the wrong magnetic order, or give one to a crystal that really has none."], "structure": {"cell": {"a": 7.154, "b": 9.688, "c": 11.965, "alpha": 83.69, "beta": 79.9, "gamma": 84.03}, "sites": [["Co", "2i", 0.2352, 0.2099, 0.4673], ["C", "2i", 0.0727, 0.7298, 0.3177], ["C", "2i", 0.0961, 0.0694, 0.2094], ["C", "2i", 0.0843, 0.313, 0.2028], ["C", "2i", 0.1586, 0.0745, 0.0937], ["C", "2i", 0.1503, 0.3221, 0.0876], ["C", "2i", 0.1908, 0.2022, 0.0293], ["C", "2i", 0.2651, 0.21, 0.9069], ["C", "2i", 0.2614, 0.3362, 0.8381], ["C", "2i", 0.3433, 0.0909, 0.8532], ["C", "2i", 0.3293, 0.3413, 0.723], ["C", "2i", 0.4069, 0.0994, 0.7376], ["C", "2i", 0.479, 0.748, 0.7632], ["O", "2i", 0.0162, 0.1795, 0.3753], ["O", "2i", 0.1908, 0.4248, 0.4282], ["O", "2i", 0.2656, 0.6091, 0.5577], ["O", "2i", 0.2664, 0.9895, 0.5112], ["O", "2i", 0.4517, 0.228, 0.5619], ["N", "2i", 0.0314, 0.2254, 0.605], ["N", "2i", 0.0623, 0.1877, 0.262], ["N", "2i", 0.3972, 0.2231, 0.6748], ["N", "2i", 0.4343, 0.2151, 0.3261], ["H", "2i", 0.0531, 0.4022, 0.252], ["H", "2i", 0.0734, -0.0254, 0.2647], ["H", "2i", 0.1595, 0.9394, 0.5528], ["H", "2i", 0.1611, 0.6804, 0.5764], ["H", "2i", 0.1835, -0.0239, 0.0561], ["H", "2i", 0.1744, 0.4249, 0.0454], ["H", "2i", 0.2039, 0.4928, 0.4824], ["H", "2i", 0.2565, 0.4636, 0.3553], ["H", "2i", 0.207, 0.4343, 0.8719], ["H", "2i", 0.3558, -0.0115, 0.8993], ["H", "2i", 0.3714, 0.6594, 0.5154], ["H", "2i", 0.3658, 0.9192, 0.4823], ["H", "2i", 0.3279, 0.4362, 0.666], ["H", "2i", 0.4634, 0.0104, 0.6914], ["Se", "2i", 0.232, 0.6684, 0.1989], ["Se", "2i", 0.3519, 0.7001, 0.9006]], "relaxed_in": "r²SCAN+rVV10", "starting_structure": "a measured one from the Crystallography Open Database"}, "values": {"filled_shells": {"Co 3d": {"electrons_per_atom": 7.2, "centre_eV": -2.06, "lower_mark_eV": -5.5, "upper_mark_eV": -0.1}, "C 2p": {"electrons_per_atom": 2.5, "centre_eV": -5.73, "lower_mark_eV": -9.4, "upper_mark_eV": -2.6}, "O 2p": {"electrons_per_atom": 4.8, "centre_eV": -5.08, "lower_mark_eV": -9.0, "upper_mark_eV": -2.4}, "N 2p": {"electrons_per_atom": 3.0, "centre_eV": -5.51, "lower_mark_eV": -8.7, "upper_mark_eV": -1.2}, "H 1s": {"electrons_per_atom": 0.5, "centre_eV": -7.52, "lower_mark_eV": -9.7, "upper_mark_eV": -5.0}, "Se 4p": {"electrons_per_atom": 4.3, "centre_eV": -1.72, "lower_mark_eV": -5.8, "upper_mark_eV": -0.4}}, "shares_within_0.3_eV_of_the_valence_band_top_percent": {"Co 3d": 60, "Se 4p": 28, "N 2p": 7, "C 2p": 3, "O 2p": 2, "the rest": 1}, "shares_within_0.3_eV_of_the_conduction_band_bottom_percent": {"C 2p": 44, "Co 3d": 29, "N 2p": 17, "O 2p": 6, "Se 4p": 1, "the rest": 3}, "shares_of_the_highest_filled_state_percent": {"Co 3d": 59, "Se 4p": 29, "N 2p": 7, "C 2p": 3, "O 2p": 2, "the rest": 1}, "shares_of_the_lowest_empty_state_percent": {"C 2p": 60, "N 2p": 23, "O 2p": 6, "Co 3d": 5, "Se 4p": 1, "H 1s": 1, "the rest": 4}}, "ground_state": {"method": "r²SCAN+rVV10", "program": "our DFT code", "energy_above_hull_meV_per_atom": 312, "magnetic_order": "antiferromagnetic"}, "run_times": {"this_property": ["Our DFT code, r²SCAN+rVV10 single point with density of states (152 atoms, 36 k-points, 128-point k-mesh for the density of states, spin-polarised): 68 min on 16 vCPUs (AMD EPYC)."]}}